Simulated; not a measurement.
{"formula": "ZnSiAs2", "space_group": "R3m", "property": "electric field gradients and quadrupole couplings", "method": {"name": "r²SCAN", "program": "dft", "known_error": "In our tests on 74 crystals, 83 quadrupole couplings of various elements lay typically 10% from the measured ones, and within 25% four times in five, though small ones can be far off."}, "notes": ["The gradients are for atoms at rest. Vzz is the tensor's principal value of largest size. A coupling is the size of eQVzz/h, for the isotope's tabulated quadrupole moment Q (Stone, IAEA, INDC(NDS)-0833, 2021). A site's number counts its element's sites in the structure's order."], "caution": "Some of these results are doubtful; see the notes after them.", "structure": {"cell": {"a": 3.956, "c": 19.28}, "sites": [["Zn", "3a", 0, 0, 0], ["Si", "3a", 0, 0, 0.4842], ["As", "3a", 0, 0, 0.3658], ["As", "3a", 0, 0, 0.8685]], "relaxed_in": "r²SCAN", "starting_structure": "a calculated one from the Materials Project"}, "values": {"sites": {"Zn": {"Vzz_1e21_V_per_m2": 6.5, "asymmetry": 0.0, "isotope": "67Zn", "quadrupole_coupling_size_MHz": 19.2, "highest_NQR_line_MHz": 5.75}, "Si": {"Vzz_1e21_V_per_m2": -3.42, "asymmetry": 0.0}, "As1": {"Vzz_1e21_V_per_m2": 17.7, "asymmetry": 0.0, "Vzz_axis": "along c (towards a neighbouring Si)", "isotope": "75As", "quadrupole_coupling_size_MHz": 133, "highest_NQR_line_MHz": 66.4}, "As2": {"Vzz_1e21_V_per_m2": -15.1, "asymmetry": 0.0, "Vzz_axis": "along c (towards a neighbouring Zn)", "isotope": "75As", "quadrupole_coupling_size_MHz": 114, "highest_NQR_line_MHz": 56.8}}}, "ground_state": {"method": "r²SCAN", "program": "dft", "energy_above_hull_meV_per_atom": 110, "magnetic_order": "none"}, "notes_on_the_results": {"notes": ["By Löwdin's projections, As1's p orbital along the axis of Vzz holds 1.15 electrons, and the two across it 1.57 each on average; As2's p orbital along the axis of Vzz holds 1.45 electrons, and the two across it 1.11 each on average. These counts move charge from anions to cations, so they compare only between sites with like neighbours, and to about 0.03 electron. In our tests such counts followed large changes of a gradient, but not always those of about 10%.", "At Zn and Si, a coarser mesh of k-points may change the gradient by up to a quarter, or by 0.04 × 10²¹ V/m² where it is small.", "The remaining notes are on the crystal's structure and ground state.", "The crystal lies 110 meV per atom above another structure of this formula, one from the Materials Project in space group I-42d."]}, "run_times": {"this_property": ["r²SCAN single point with electric field gradients, 2 runs (4 atoms): 11 s (5,324 k-points) and 21 s (10,976 k-points) on 16 vCPUs (AMD EPYC).", "r²SCAN single point (4 atoms, 2,916 k-points): 35 s on 4 vCPUs (AMD EPYC).", "Together these used 11 vCPU-minutes."]}}